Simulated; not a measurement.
{"formula": "CoZn8", "space_group": "I4/mmm", "property": "relaxed structure and formation energy", "method": {"name": "r²SCAN", "program": "dft", "known_error": "On magnetic metals in our tests, it missed measured formation enthalpies by 0.08 eV per atom and volumes by 2% on average. Its competing phases and elements may have used any of our builds. Put on one zero, their energies agreed within 0.13 meV per atom in nine of ten, but about one magnetic run in fifty ended in another state."}, "notes": ["A learned potential took the relaxation's first steps, and DFT finished it. No distortion of lower symmetry was looked for, except any that an order of spins or orbitals brings, so the crystal may be unstable against one.", "The hull is built from a list of measured and predicted phases of these elements, in the same method. Most of those were relaxed by a learned potential and then loosely by DFT, which in a few left the potential's cell as it was.", "In our tests the cohesive energies of 22 transition metals missed by 0.4 eV per atom on average, and a compound carries its elements' errors in proportion.", "The states at the Fermi level are averaged over about 0.1 eV.", "A label such as Zn1 counts that element's sites, in the structure's order.", "The formation energy is relative to ferromagnetic fcc Co (lower in r²SCAN than its usual form) and hcp Zn.", "Our list of phases has no other structure of this formula, so none was compared.", "r²SCAN puts the magnetic metals Cr, Fe and Co too low in energy beside many of their compounds, so one that has been made can seem unstable, most of all where that element is among its competing phases. In our tests, the formation energies of CoSb, Co₂P, Zr₂Co, HfCo₂, FeGe, FeSi and Cr₃Si lay about 0.1 to 0.2 eV per atom above measured ones, but those of Pt's alloys with Cr or Fe (CrPt₃, FePt, FePt₃ and Fe₃Pt) lay about as far below.", "r²SCAN can give a metal moments that are too large, or that the real one lacks, and can choose the wrong order."], "structure": {"cell": {"a": 8.25, "c": 3.548}, "sites": [["Co", "2a", 0, 0, 0], ["Zn", "8h", 0.3381, 0.3381, 0], ["Zn", "8i", 0.331, 0, 0]], "relaxed_in": "r²SCAN", "before_relaxation": {"source": "a calculated one from the Alexandria database", "space_group": "I4/mmm", "cell": {"a": 8.214, "c": 3.736}, "sites": [["Co", "2a", 0, 0, 0], ["Zn", "8h", 0.3398, 0.3398, 0], ["Zn", "8i", 0.3279, 0, 0]]}}, "values": {"formation_energy_eV_per_atom": 0.021, "energy_above_hull_meV_per_atom": 79, "cohesive_energy_eV_per_atom": 1.81, "band_gap_eV": 0.0, "states_at_fermi_level_per_eV_per_atom": 0.24, "unenhanced_sommerfeld_coefficient_mJ_per_K2_per_mol_of_atoms": 0.56, "density_g_per_cm3": 8.0, "volume_Å3_per_atom": 13.42, "magnetic_order": "antiferromagnetic", "kind_of_order_is_decided_in_this_method": true, "net_moment_μB_per_formula_unit": 0.0, "dimensions_of_bonding": 3, "is_polar": false, "nearest_neighbours_Å": {"Co–Zn": 2.59, "Zn–Zn": 2.62}, "neighbours": {"Co": "12 Zn (8 at 2.59 and 4 at 2.73 Å) [cuboctahedron]", "Zn1": "2 Co at 2.59 Å and 10 Zn at 2.62 to 2.79 Å [cuboctahedron]", "Zn2": "11 Zn (4 at 2.62, 4 at 2.65 and 3 at 2.79 Å) and 1 Co at 2.73 Å [cuboctahedron]"}, "shortest_distances_of_other_pairs_Å": {"Co–Co": 3.55}, "lowest_mixture_of_other_formulas": [{"formula": "Co7Zn53", "space_group": "P2", "share_of_atoms": 0.877, "formation_energy_eV_per_atom": -0.059, "structure_is_from": "the Materials Project"}, {"formula": "CoZn13", "space_group": "C2/m", "share_of_atoms": 0.123, "formation_energy_eV_per_atom": -0.047, "structure_is_from": "the Materials Project"}], "energy_above_that_mixture_meV_per_atom": 79}, "run_times": {"relaxation_and_ground_state": ["The learned potential PET-OMat, first guess at the structure, which DFT may not use (9 atoms): 12 s on 4 vCPUs (AMD EPYC).", "r²SCAN single point, 10 runs: from 4 s (9 atoms, 320 k-points, light settings) to 21 s (9 atoms, 320 k-points, spin-polarised, light settings) on 4 vCPUs, summing to 2.3 min.", "r²SCAN single point, 8 runs (spin-polarised): from 9 s (18 atoms, 180 k-points, light settings) to 52 s (18 atoms, 450 k-points) on 16 vCPUs, summing to 3.0 min.", "r²SCAN relaxation (9 atoms, 320 k-points, 7 steps): 37 s on 4 vCPUs (Intel Xeon).", "r²SCAN relaxation, 5 runs: from 7 s (9 atoms, 320 k-points, spin-polarised, 2 steps) to 2.7 min (18 atoms, 450 k-points, spin-polarised, 10 steps) on 16 vCPUs, summing to 4.4 min.", "r²SCAN relaxation (9 atoms, 320 k-points, spin-polarised, 6 steps): 2.8 min on 16 vCPUs (Intel Xeon).", "r²SCAN single point, 4 runs (9 atoms, 1,029 k-points, spin-polarised): 61 s to 4.5 min each on 16 vCPUs, summing to 11 min.", "r²SCAN single point with band energies (18 atoms, 450 k-points, bands at 198 k-points, spin-polarised): 1.8 min on 16 vCPUs (Intel Xeon).", "Together these used 6.3 vCPU-hours."]}}